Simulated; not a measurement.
{"formula": "Pb4Fe3O8Br", "space_group": "P4/mmm", "property": "relaxed structure and formation energy", "method": {"name": "r²SCAN+U (U = 2.5 eV on Fe)", "program": "dft", "known_error": "On oxides and halides with a U in our tests, it missed measured formation enthalpies by 0.03 eV per atom and volumes by 1% on average. Its competing phases and elements may have used any of our builds. Put on one zero, their energies agreed within 0.13 meV per atom in nine of ten, but about one magnetic run in fifty ended in another state."}, "notes": ["The values with spin–orbit coupling rest on a further run, with no atom moved and the spins started along c. All the others leave it out. In our tests on four compounds of Pb, formation energies lay 0.12 eV per atom below measured enthalpies on average without the coupling, and 0.03 below with it.", "The hull is built from a list of measured and predicted phases of these elements, in the same method. Most of those were relaxed by a learned potential and then loosely by DFT, which in a few left the potential's cell as it was.", "The energies of the metals with a U, and of O₂, F₂ and Cl₂, each have a shift that is fitted to measured formation enthalpies.", "A label such as Pb1 counts that element's sites, in the structure's order.", "Our list of phases has no other structure of this formula, so none was compared.", "The relaxed crystal is itself among the listed phases, one from the Materials Project.", "Its gap is called direct or indirect in the zone of the magnetic cell, which is twice as large as the crystal's primitive cell and folds its bands.", "In our tests on oxides, the gap in r²SCAN with a U missed measured ones by 0.5 eV on average, and was about as often too wide as too narrow.", "With spin–orbit coupling a gap in r²SCAN+U is usually too narrow, so it needn't be nearer the real one than the gap without.", "r²SCAN+U can choose the wrong magnetic order, or give one to a crystal that really has none."], "caution": "Some of these results are doubtful; see the notes after them.", "structure": {"cell": {"a": 3.933, "c": 15.661}, "sites": [["Pb", "2g", 0, 0, 0.1131], ["Pb", "2g", 0, 0, 0.3704], ["Fe", "1c", 0.5, 0.5, 0], ["Fe", "2h", 0.5, 0.5, 0.2499], ["O", "2f", 0, 0.5, 0], ["O", "2h", 0.5, 0.5, 0.1311], ["O", "4i", 0, 0.5, 0.2811], ["Br", "1d", 0.5, 0.5, 0.5]], "relaxed_in": "r²SCAN+U (U = 2.5 eV on Fe)", "before_relaxation": {"source": "a calculated one from the Materials Cloud three-dimensional crystals database, as copied in the data set Massive Atomic Diversity", "space_group": "P4/mmm", "cell": {"a": 3.89, "c": 15.188}, "sites": [["Pb", "2g", 0, 0, 0.1153], ["Pb", "2g", 0, 0, 0.3698], ["Fe", "1c", 0.5, 0.5, 0], ["Fe", "2h", 0.5, 0.5, 0.2484], ["O", "2f", 0, 0.5, 0], ["O", "2h", 0.5, 0.5, 0.1254], ["O", "4i", 0, 0.5, 0.2758], ["Br", "1d", 0.5, 0.5, 0.5]]}}, "values": {"formation_energy_eV_per_atom": -1.474, "energy_above_hull_meV_per_atom": 22, "band_gap_eV": 2.18, "gap_is_direct": true, "least_direct_gap_eV": 2.18, "density_g_per_cm3": 8.25, "volume_Å3_per_atom": 15.14, "magnetic_order": "antiferromagnetic", "kind_of_order_is_decided_in_this_method": true, "net_moment_μB_per_formula_unit": 0.0, "formation_energy_with_spin_orbit_eV_per_atom": -1.397, "band_gap_with_spin_orbit_eV": 1.88, "dimensions_of_bonding": 3, "is_polar": false, "nearest_neighbours_Å": {"Fe–O": 1.86, "Pb–O": 2.41, "Pb–Br": 3.44}, "neighbours": {"Pb1": "8 O (4 at 2.65 and 4 at 2.80 Å) [4 more O at 3.29 Å]", "Pb2": "4 O at 2.41 Å, 4 Fe at 3.36 Å and 4 Br at 3.44 Å", "Fe1": "6 O (4 at 1.97 and 2 at 2.05 Å) [FeO₆ octahedron]", "Fe2": "5 O (1 at 1.86 and 4 at 2.03 Å) [FeO₅ square pyramid]", "O1 and O2": "2 Fe at 1.86 to 2.05 Å (180° apart) and 4 Pb at 2.65 to 2.80 Å", "O3": "2 Fe at 2.03 Å (152° apart) and 2 Pb at 2.41 Å", "Br": "8 Pb at 3.44 Å"}, "shortest_distances_of_other_pairs_Å": {"Pb–Fe": 3.3, "Pb–Pb": 3.54, "Fe–Fe": 3.91}, "lowest_mixture_of_other_formulas": [{"formula": "Fe2O3", "space_group": "R-3c", "share_of_atoms": 0.469, "formation_energy_eV_per_atom": -1.703, "structure_is_from": "the Materials Project"}, {"formula": "Pb13O10Br6", "space_group": "C2/c", "share_of_atoms": 0.302, "formation_energy_eV_per_atom": -1.308, "structure_is_from": "the Materials Project"}, {"formula": "PbO", "space_group": "P4/nmm", "share_of_atoms": 0.229, "formation_energy_eV_per_atom": -1.322, "structure_is_from": "the Materials Project"}], "energy_above_that_mixture_meV_per_atom": 22}, "notes_on_the_results": {"notes": ["A learned potential took the relaxation's first steps, and DFT finished it. Its relaxation looked for no distortion of lower symmetry, except any that an order of spins or orbitals brings. A separate calculation of its harmonic phonons, in the same method, gave an imaginary mode. That may mean that the crystal would distort at 0 K, but in a metal or a magnet it can also be only an error of that calculation. These values are for the structure as given.", "Through its 8 O, Pb1 shares faces with 5 Pb and 4 Fe, and corners with 8 Pb and 4 Fe. Through its 4 O and 4 Br, Pb2 shares faces with 5 Pb, edges with 4 Pb and 4 Fe, and corners with 8 Pb. Through its 6 O, Fe1 shares faces with 8 Pb, and corners with 6 Fe (Fe–O–Fe 180°). Through its 5 O, Fe2 shares edges with 4 Pb, and corners with 4 Pb and 5 Fe (Fe–O–Fe 152 to 180°).", "The formation energy is relative to fcc Pb, Fe's fitted energy, O₂'s fitted energy and solid Br₂.", "In rougher runs, whose k-points may differ, another magnetic order lies only 0.1 meV per Fe above the one that is given, and has a gap in r²SCAN+U that is about 0.3 eV narrower.", "Occupations of the d shells' natural orbitals, out of 1 for each spin, with U = 2.5 eV on Fe: Fe1, majority 1.00 × 3, 0.98 × 2 and minority 0.29, 0.27, 0.10 × 3; Fe2, majority 1.00 × 3, 0.99 × 2 and minority 0.25, 0.24, 0.15 × 2, 0.09.", "Its band edges weren't searched for again with spin–orbit coupling, so its gap with that may be too wide."]}, "run_times": {"relaxation_and_ground_state": ["r²SCAN+U single point, 13 runs: from 10 s (16 atoms, 50 k-points, light settings) to 23 s (32 atoms, 32 k-points, spin-polarised, light settings) on 4 vCPUs (AMD EPYC), summing to 3.5 min.", "r²SCAN+U single point, 7 runs (spin-polarised): from 10 s to 19 s (both of those: 32 atoms, 50 k-points, light settings) on 16 vCPUs (AMD EPYC), summing to 93 s.", "r²SCAN+U relaxation, 4 runs (spin-polarised): from 16 s (16 atoms, 196 k-points, 2 steps) to 26 s (32 atoms, 25 k-points, 7 steps) on 16 vCPUs (AMD EPYC), summing to 89 s.", "r²SCAN+U single point with band energies, 3 runs (32 atoms, spin-polarised): from 15 s (25 k-points, bands at 6 k-points) to 38 s (100 k-points, bands at 29 k-points) on 16 vCPUs (AMD EPYC), summing to 77 s.", "r²SCAN+U+SOC single point with band energies (32 atoms, 25 k-points, bands at 6 k-points): 3.5 min on 16 vCPUs (AMD EPYC).", "Together these used 2.3 vCPU-hours."]}}